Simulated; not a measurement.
{"formula": "Mg6SeS5", "space_group": "C2/m", "property": "point defect", "of": {"defect": "interstitial Se"}, "method": {"name": "DD-RSH-CAM supercell at one k-point, with the atoms held where r²SCAN left them after a search in PBEsol, and corrected for its size", "program": "VASP 6.6.1, with our DFT code for the band gap and the permittivities, and pydefect 0.10.1 for the correction", "known_error": "This sort of defect wasn't checked systematically, but donors' levels deeper than 0.1 eV were 0.4 eV from measured ones on average, and anion vacancies' 0.2 eV."}, "notes": ["Only its likeliest places were calculated, so a lower one may have been missed. Only the nearest neighbours are listed, so longer bonds may be left out.", "The remaining notes are on the crystal's structure and ground state.", "The gap in r²SCAN is typically 20 to 30% too narrow, by our tests."], "caution": "Some of these results are doubtful; see the notes after them.", "values": {"host_band_gap_eV": 4.13, "stable_charges": [2, 0, -2], "further_charges_may_be_stable": true, "transition_levels": [{"charges": "+2/0", "above_valence_band_eV": 0.76, "below_conduction_band_eV": 3.37}, {"charges": "0/-2", "above_valence_band_eV": 3.89, "below_conduction_band_eV": 0.24}]}, "structure": {"cell": {"a": 6.43, "b": 11.138, "c": 6.428, "beta": 109.47}, "sites": [["Mg", "4i", 0.2568, 0, 0.7463], ["Mg", "8j", 0.245, 0.3293, 0.7475], ["Se", "2a", 0, 0, 0], ["S", "2d", 0, 0.5, 0.5], ["S", "4g", 0, 0.3336, 0], ["S", "4h", 0, 0.1667, 0.5]], "relaxed_in": "r²SCAN", "starting_structure": "a calculated one from the Alexandria database"}, "ground_state": {"method": "r²SCAN", "program": "our DFT code", "energy_above_hull_meV_per_atom": 9, "magnetic_order": "none"}, "notes_on_the_results": {"notes": ["Charges from +2 to −2 were calculated, in a supercell of 48 atoms whose images lie 9.8 Å apart. There, at one mean-value k-point, away from Γ, VASP relaxed 22 defect structures with PBEsol, and then, with r²SCAN, the best at each charge that the defect held. A relaxation stops, often at its first step in the second functional, once it is predicted to gain under 4 meV more in the first or 8 meV in the second, and that gain is counted. One that runs out of steps may have up to 50 meV left. The size correction (after Kumagai and Oba) uses a static permittivity of 15.3.", "VASP then ran DD-RSH-CAM on five of the defect's structures and on the perfect cell, with the atoms held. Those are the states that were stable in r²SCAN or might become so, and the hybrid hasn't tested any other charge. The valence-band top is the perfect cell's highest level, moved by r²SCAN's step from its k-point to the true top, and the gap of 4.1 eV is DD-RSH-CAM's by our DFT code. DD-RSH-CAM's share of exact exchange falls from 100% at short range to 20% at long range, which is the inverse of the crystal's electronic permittivity, and is half way between at 0.4 Å.", "As the Fermi level rises through the gap, the defect's charge goes from +2 to 0, then −2. (+2/0) lies 0.76 eV above the valence-band top and 3.37 eV below the conduction-band bottom. It takes more than one electron at once, but there the charge +1 lies 0.10 eV higher, so near that a negative U isn't shown. (0/−2) lies 3.89 eV above the valence-band top and 0.24 eV below the conduction-band bottom. It takes more than one electron at once, but there the charge −1 lies 0.08 eV higher, so near that a negative U isn't shown.", "Counting from the valence-band top, the study from r²SCAN's energies, in HSE06's gap of 3.5 eV, has (+2/0) at 0.63 eV. That puts (+2/0) 2.90 eV below HSE06's conduction-band bottom.", "At a charge of −2, it has 4 Mg at 2.41 to 2.47 Å and 4 S at 2.86 to 2.92 Å, and 3 S atoms have moved 0.6 to 0.8 Å away from it. At a charge of 0, it has 1 S at 2.12 Å and 3 Mg at 2.49 Å, and one S atom has moved 1.1 Å away from it. At a charge of +2, it has 2 S at 2.24 to 2.52 Å, 2 Mg at 2.44 to 2.61 Å and 1 Se at 2.59 Å, and one Mg atom has moved 0.9 Å away from it.", "That near the conduction-band bottom, and at so high a charge, (0/−2) may not lie in the gap at all, given the error of the correction for the cell's size. Not every starting structure settled in the search for a distortion that traps a hole at a charge of −2, so a lower state at a charge of −1 may have been missed."]}, "run_times": {"this_property": ["Our DFT code, r²SCAN DFPT permittivity and Born charges with their ground state (12 atoms, 36 k-points, further k-points of its own for the field's response): 26 s on 16 vCPUs (AMD EPYC).", "Our DFT code, RPA@r²SCAN dielectric matrix at one q-point with its ground state (12 atoms, 3 k-points, 905 empty bands, 150 eV screening cutoff): 12 s on 16 vCPUs (AMD EPYC).", "Our DFT code, DD-RSH-CAM single point (12 atoms, 3×3×3 k-mesh): 24 s on 16 vCPUs (AMD EPYC).", "Our DFT code, DD-RSH-CAM's screened stand-in single point with band energies (12 atoms, 3×3×3 k-mesh, bands at 3 k-points): 45 s on 16 vCPUs (AMD EPYC).", "Our DFT code, r²SCAN single point (12 atoms, 36 k-points): 8 s on 4 vCPUs (AMD EPYC).", "Our DFT code, HSE06 single point with band energies (12 atoms, 3×3×3 k-mesh, bands at 3 k-points): 40 s on 16 vCPUs (AMD EPYC).", "Our DFT code, r²SCAN single point with band energies (12 atoms, 100 k-points, bands at 4 k-points): 9 s on 4 vCPUs (AMD EPYC).", "Our DFT code, r²SCAN DFPT Γ-point phonons, permittivity and Born charges with their ground state (12 atoms, 36 k-points, further k-points of its own for the field's response): 37 s on 16 vCPUs (AMD EPYC).", "pydefect, finite-size charge corrections, 30 runs: 1 to 3 s each on 4 vCPUs, summing to 56 s.", "Its runs, timed or not, include those on the perfect crystal, and the semilocal search for the defect's structures."]}}